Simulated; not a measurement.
{"formula": "C8H6F3IO6S", "space_group": "P-1", "property": "relaxed structure and formation energy", "method": {"name": "r²SCAN+rVV10", "program": "dft", "known_error": "On molecular and organic crystals with hydrogen in our tests, none with a Hubbard U, it put 14 formation energies 0.1 eV per atom below their measured enthalpies, and made volumes 5% too small, on average. Its competing phases and elements may have used any of our builds. Put on one zero, their energies agreed within 0.13 meV per atom in nine of ten, but about one magnetic run in fifty ended in another state."}, "notes": ["The values with spin–orbit coupling rest on a further run, with no atom moved. All the others leave it out.", "The hull is built from a list of measured and predicted phases of these elements, in the same method. Most of those were relaxed by a learned potential and then loosely by DFT, which in a few left the potential's cell as it was.", "The formation energy leaves out zero-point energy, which matters with so much hydrogen.", "The cohesive energy is relative to free atoms, and not to free molecules.", "An organic compound can lie far above the hull and still keep, since its bonds change only over high barriers.", "The groups are judged by their atoms' distances, and leave out bonds to metals.", "A label such as C1 counts that element's sites, in the structure's order.", "The formation energy is relative to graphite, H₂ molecules, O₂ molecules, orthorhombic S₈, solid I₂ and F₂ molecules.", "Our list of phases has no other structure of this formula, so none was compared.", "In a crystal of molecules, the gap in r²SCAN+rVV10 was typically 35 to 45% narrower than by G₀W₀ in our tests."], "structure": {"cell": {"a": 5.174, "b": 9.711, "c": 11.957, "alpha": 99.66, "beta": 93.81, "gamma": 89.61}, "sites": [["C", "2i", 0.0011, 0.3569, 0.2354], ["C", "2i", 0.0718, 0.7343, 0.8643], ["C", "2i", 0.1266, 0.6431, 0.6655], ["C", "2i", 0.2746, 0.8275, 0.8667], ["C", "2i", 0.3249, 0.7383, 0.6694], ["C", "2i", 0.3847, 0.3656, 0.8703], ["C", "2i", 0.4024, 0.8303, 0.768], ["C", "2i", 0.3826, 0.0753, 0.2376], ["H", "2i", 0.0289, 0.2675, 0.0595], ["H", "2i", 0.0719, 0.5711, 0.5885], ["H", "2i", 0.1571, 0.4309, 0.2363], ["H", "2i", 0.1474, 0.9372, 0.1543], ["H", "2i", 0.3349, 0.899, 0.9434], ["H", "2i", 0.2119, 0.6435, 0.3768], ["O", "2i", 0.0298, 0.6886, 0.2667], ["O", "2i", 0.1114, 0.1423, 0.8546], ["O", "2i", 0.2783, 0.0774, 0.3293], ["O", "2i", 0.3261, 0.604, 0.4327], ["O", "2i", 0.3051, 0.9944, 0.1445], ["O", "2i", 0.3552, 0.1684, 0.691], ["S", "2i", 0.1838, 0.2327, 0.7754], ["I", "2i", 0.4787, 0.2397, 0.4748], ["F", "2i", 0.2436, 0.432, 0.9526], ["F", "2i", 0.4145, 0.6943, 0.0817], ["F", "2i", 0.4729, 0.4597, 0.8125]], "relaxed_in": "r²SCAN+rVV10", "before_relaxation": {"source": "a measured one from the Crystallography Open Database", "space_group": "P-1", "cell": {"a": 5.462, "b": 9.778, "c": 11.877, "alpha": 98.2, "beta": 93.46, "gamma": 91.66}, "sites": [["C", "2i", 0.008, 0.3441, 0.2306], ["C", "2i", 0.065, 0.745, 0.8663], ["C", "2i", 0.113, 0.655, 0.6665], ["C", "2i", 0.269, 0.838, 0.8672], ["C", "2i", 0.309, 0.7499, 0.6676], ["C", "2i", 0.364, 0.3658, 0.8644], ["C", "2i", 0.39, 0.836, 0.7672], ["C", "2i", 0.396, 0.068, 0.2432], ["H", "2i", 0.0188, 0.2571, 0.0679], ["H", "2i", 0.0662, 0.5908, 0.6031], ["H", "2i", 0.1484, 0.3998, 0.2291], ["H", "2i", 0.2041, 0.9417, 0.1612], ["H", "2i", 0.321, 0.8985, 0.9324], ["H", "2i", 0.3242, 0.6116, 0.3707], ["O", "2i", 0.009, 0.6822, 0.2791], ["O", "2i", 0.086, 0.1518, 0.8462], ["O", "2i", 0.304, 0.0722, 0.3354], ["O", "2i", 0.315, 0.6069, 0.4387], ["O", "2i", 0.318, 0.9922, 0.1481], ["O", "2i", 0.348, 0.1711, 0.6911], ["S", "2i", 0.1768, 0.2387, 0.77], ["I", "2i", 0.498, 0.2392, 0.4757], ["F", "2i", 0.23, 0.4339, 0.9448], ["F", "2i", 0.457, 0.692, 0.0817], ["F", "2i", 0.463, 0.4607, 0.8094]]}}, "values": {"formation_energy_eV_per_atom": -0.689, "energy_above_hull_meV_per_atom": 298, "cohesive_energy_eV_per_atom": 4.69, "band_gap_eV": 3.51, "gap_is_direct": false, "least_direct_gap_eV": 3.53, "density_g_per_cm3": 2.33, "volume_Å3_per_atom": 11.82, "magnetic_order": "none", "formation_energy_with_spin_orbit_eV_per_atom": -0.689, "band_gap_with_spin_orbit_eV": 3.52, "least_direct_gap_with_spin_orbit_eV": 3.54, "covalent_groups_of_non_metals_per_formula_unit": {"C7H6IO3": 1, "CF3O3S": 1}, "dimensions_of_bonding": 0, "is_polar": false, "nearest_neighbours_Å": {"H–O": 0.99, "C–H": 1.08, "C–O": 1.25, "C–F": 1.33, "C–C": 1.38, "O–S": 1.45, "O–I": 1.96}, "neighbours": {"C1, C2, C3 and C4": "1 H at 1.08 Å and 2 C at 1.38 to 1.39 Å (C–C–C 118 to 121°)", "C5": "2 C at 1.38 and 1.39 Å (122° apart) and 1 I at 2.10 Å", "C6": "3 F (2 at 1.33 and 1 at 1.34 Å) and 1 S at 1.84 Å", "C7": "3 C (2 at 1.39 and 1 at 1.46 Å)", "C8": "2 O at 1.25 and 1.29 Å (123° apart) and 1 C at 1.46 Å", "H1, H2, H3 and H5": "1 C at 1.08 Å", "H4 and H6": "1 O at 0.99 to 1.01 Å, facing 1 O at 1.54 to 1.68 Å (O–H···O 168 to 171°)", "O1, O2 and O6": "1 S at 1.45 to 1.46 Å", "O3": "1 C at 1.25 Å and 1 I at 2.33 Å (C–O–I 111°)", "O4": "1 H at 0.99 Å and 1 I at 1.96 Å", "O5": "1 H at 1.01 Å and 1 C at 1.29 Å", "S": "3 O (2 at 1.45 and 1 at 1.46 Å) and 1 C at 1.84 Å", "I": "2 O at 1.96 and 2.33 Å and 1 C at 2.10 Å", "F1, F2 and F3": "1 C at 1.33 to 1.34 Å"}, "lowest_mixture_of_other_formulas": [{"formula": "(H3O)(HF)F", "space_group": "P2_1/c", "share_of_atoms": 0.42, "formation_energy_eV_per_atom": -1.46, "structure_is_from": "the Materials Project"}, {"formula": "CO2", "space_group": "Pa-3", "share_of_atoms": 0.27, "formation_energy_eV_per_atom": -1.384, "structure_is_from": "the Materials Project"}, {"formula": "C", "share_of_atoms": 0.23}, {"formula": "I2", "share_of_atoms": 0.04}, {"formula": "S", "share_of_atoms": 0.04}], "energy_above_that_mixture_meV_per_atom": 298}, "measured": ["Measured at 123 K: a = 5.462 Å, b = 9.778 Å, c = 11.877 Å, α = 98.20°, β = 93.46° and γ = 91.66° (Chem.Commun., 2015; COD 7117069). The relaxed volume is 5.6% smaller. In the measured cell, the relaxed fractional coordinates put every atom but H within 0.24 Å of its measured place, and every H within 0.70 Å. A measured place of H is often rough, above all where it was found with X-rays, which hardly see H and put it too near the atom that it is bonded to."], "notes_on_the_results": {"notes": ["DFT reaches this structure both by itself and after a learned potential has taken the relaxation's first steps. No distortion of lower symmetry was looked for, except any that an order of spins or orbitals brings, so the crystal may be unstable against one.", "Its volume ends 6% smaller than in the measured structure from which it began. The calculation leaves out thermal and zero-point expansion.", "The strongest bonds, judged by their lengths, form separate C₇H₆O₃I and CF₃SO₃ groups, and the shortest contact between those is H–O at 1.54 Å. Between atoms other than H it is O–O at 2.54 Å.", "No moments survive from a start with parallel spins.", "The band gap is indirect, from the zone-boundary point k = (0.5, −0.5, 0) to the zone-boundary point k = (0.5, 0, 0). The least direct gap lies at the zone-boundary point k = (0.5, −0.5, 0). Here k is in the reciprocal axes of the conventional cell."]}, "run_times": {"relaxation_and_ground_state": ["The learned potential PET-MAD, first guess at the structure, which DFT may not use (50 atoms): 19 s on 4 vCPUs (Intel Xeon).", "r²SCAN+rVV10 single point, 3 runs (50 atoms): from 9 s to 11 s (both of those: 16 k-points, spin-polarised) on 16 vCPUs, summing to 29 s.", "r²SCAN+rVV10 relaxation, 5 runs (50 atoms): from 8 s (16 k-points, 2 steps) to 53 s (12 k-points, 13 steps) on 16 vCPUs, summing to 2.3 min.", "r²SCAN+rVV10 single point with band energies, 2 runs (50 atoms, 16 k-points): 14 s (bands at 46 k-points) and 25 s (bands at 80 k-points) on 16 vCPUs.", "r²SCAN+rVV10+SOC single point with band energies (50 atoms, 12 k-points, bands at 14 k-points): 19 s on 16 vCPUs (AMD EPYC).", "Together these used 62 vCPU-minutes."]}}